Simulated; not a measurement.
{"formula": "SrVO3", "space_group": "I4/mcm", "property": "magnetic ordering temperature, exchange couplings and magnons", "method": {"name": "r²SCAN+U (U = 1 eV on V) fit to collinear orders' energies, with a classical Monte Carlo", "program": "The DFT code and UppASD 6.0.2", "known_error": "On oxides and fluorides with a U it was mostly too low, and came within a quarter of the measured ordering temperature for 7 of 9 in our first test but only 1 of 11 in a second, where it gave 0.1 to 2 times the measured one, and it was far too high for a ferromagnetic iodide."}, "notes": ["The couplings are from the energies of collinear orders, with the relaxed crystal held. 14 runs were made, in cells of up to 40 atoms. The k-meshes have 84 to 192 points.", "The Curie–Weiss temperature is much rougher than an ordering temperature, and can have the wrong sign where couplings compete.", "A coupling's neighbours are the number of such pairs that an atom of its first site has, on average.", "With the same couplings, quantum spins S would have mean-field and Curie–Weiss temperatures (S + 1)/S times as large as these classical ones.", "With a U the couplings and magnons may still be too strong. Classical spins order too low, which can hide that in the temperature.", "The remaining notes are on the crystal's structure and ground state.", "r²SCAN+U can choose the wrong magnetic order, or give one to a crystal that really has none.", "A U can give moments to a compound with one d electron that really has none, as it does the metal SrVO₃, and VO₂, whose ions really pair.", "With a U, an order of the d orbitals can distort a crystal far more than it really does."], "caution": "Some of these results are doubtful; see the notes after them.", "values": {"neel_temperature_K": 124, "mean_field_temperature_K": 171, "curie_weiss_temperature_K": 40, "model_keeps_the_order": true, "magnon_bandwidth_meV": 143, "fastest_magnon_speed_km_per_s": 26, "slowest_magnon_speed_km_per_s": 20, "mean_spins_with_what_they_induce_μB": {"V": 1.0}, "chief_couplings": [{"pair": "V–V", "distance_Å": 3.82, "neighbours": 4, "spins": "parallel", "J_meV": 6.82}, {"pair": "V–V", "distance_Å": 3.94, "neighbours": 2, "spins": "opposed", "J_meV": 7.1}, {"pair": "V–V", "distance_Å": 5.49, "neighbours": 4, "spins": "opposed", "J_meV": -7.8}]}, "structure": {"cell": {"a": 5.403, "c": 7.871}, "sites": [["Sr", "4a", 0, 0, 0.25], ["V", "4d", 0, 0.5, 0], ["O", "4b", 0, 0.5, 0.25], ["O", "8h", 0.2416, 0.7416, 0]], "relaxed_in": "r²SCAN+U (U = 1 eV on V)", "starting_structure": "a calculated one from the Open Quantum Materials Database"}, "measured": ["Measurements find no magnetic order (for the crystal whose published structure has space group Pm-3m; quoted by Varignon et al., Nature Communications, 2019)."], "ground_state": {"method": "r²SCAN+U", "program": "dft", "energy_above_hull_meV_per_atom": 0, "magnetic_order": "antiferromagnetic"}, "notes_on_the_results": {"notes": ["They are fitted to E = −Σ J e·e over pairs of unit vectors, so a positive J favours parallel spins. There are 7 couplings, out to 7.6 Å, which take in those of longer bonds. Of the couplings, 4 are too small to tell from none, and taken as none. The fit has no separate term for one bond within that reach, at 7.64 Å, so its coupling is either missing or taken in by others. The fit misses the energies by 2.7 meV per spin, where those energies span 56 meV per spin. So large a misfit could hide weak couplings that matter, so the results are rough. In this method it is a metal, whose couplings can reach much further than these cells show, so the fit is rougher than an insulator's.", "All of one atom's couplings add up to: V +44.3 meV. In such a sum each counts as positive where it favours this order. In the model, parallel spins lie 17 meV per spin above this order, with the structure held.", "In the model this order is stable against every small turn, so no spiral, canting or other order lies lower.", "Moments this small change their size as they turn, which the model leaves out, so the temperatures may be wrong by a factor of two or more.", "The magnons are from linear spin-wave theory without anisotropy. The higher magnons would be broadened by the electrons' spin flips. The model holds these small moments at a fixed size, so its magnons may be far off.", "The remaining notes are on the crystal's structure and ground state.", "The crystal's relaxation began in space group R-3c with 10 atoms in the primitive cell, and didn't keep that symmetry, though it ended within 0.03 Å of some that it had lacked."]}, "run_times": {"this_property": ["r²SCAN+U single point, 14 runs (spin-polarised): from 21 s (20 atoms, 192 k-points) to 2.5 min (40 atoms, 84 k-points) on 16 vCPUs, summing to 14 min.", "UppASD, classical Heisenberg Monte Carlo temperature scan with the model's ground state and spin waves (4 spins and 20 couplings per cell, supercells of some thousands of spins): 27 s on 16 vCPUs (AMD EPYC).", "Together these used 3.9 vCPU-hours."]}}